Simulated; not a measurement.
{"guest": "Nb", "face": "tetragonal MoSi₂(110)", "about": "Nb in place of Mo, from the face inwards. That bears on whether it gathers at the face of a growing film of MoSi2, or is buried in it. The face was cut from the crystal with a = 3.22, c = 7.87 Å, with Mo and Si outermost.", "method": "Plane-wave PAW DFT in VASP 6.6.1, with its usual datasets at 450 eV. rev-vdW-DF2 made the structures, from the proposals of the learned potential PET-MAD. RPBE, BEEF-vdW and r²SCAN+rVV10 are single points on those, with all lengths scaled to each one's own lattice. The face is an ideal one, in a small cell with no other defect, and energies are electronic unless they say otherwise. The slab is Mo18Si36, 11.4 Å thick with its lowest 18 atoms held, in a cell of 0.54 nm² by 24.9 Å. Its k-mesh is 3×3 for structures and 5×5 for energies, which are extrapolated from a Gaussian smearing of 0.2 eV, and have a dipole correction. The slab's runs have no spin, and each state was tested for a magnet from one start in rev-vdW-DF2. Against rev-vdW-DF2's, lengths are +0.5% in RPBE, +0.0% in BEEF-vdW, -0.5% in r²SCAN+rVV10. The guest is counted from solid Nb, and the atom that it replaces from solid Mo, which needn't be in equilibrium with this compound.", "search": "One Mo atom was replaced in each of 3 of its planes. At each site, PET-MAD relaxed 32 starts up to 1.5 Å off the site, and DFT the lowest one or two that stayed within 2.4 Å of it and left the other atoms on theirs. Any structure in which whole planes of the film had slid was set aside, even if lower, since these values are for the unfaulted film. The guest may be lower between the atoms, on top of the face, or where a neighbour has filled the site, none of which is sought here, and nor is any barrier.", "known_errors": ["Our check against measurements, mostly quoted ones, had only lone atoms in pure metals, with no halogen and only two on a lattice site. It added the interstitials' zero-point energies. For the deepest H's energy against the enthalpy of solution in the bulk, in 14 cases (H), rev-vdW-DF2 was off by a mean 0.11 eV (24% of their mean size), and by 21% in the changes between them, which met our mark. The first figure is 42% in RPBE, 52% in BEEF-vdW and 23% in r²SCAN+rVV10. For the face's state against the deepest, beside the enthalpy of segregation, in 15 cases (C, S, Si and H), rev-vdW-DF2 was off by a mean 0.29 eV (23% of their mean size), and by 56% in the changes between them, which missed our mark. The first figure is 25% in RPBE, 25% in BEEF-vdW and 30% in r²SCAN+rVV10. Those on a lattice site were off by 0.70 eV (50%) and 0.75 eV (79%), against measurements that we had marked beforehand as weak.", "In random samples, the differences between a case's states and tops moved by a mean 0.01 eV (1% of their mean size) and at most 0.10 eV, in 174 cases, with two more k-points each way in rev-vdW-DF2. Lone atoms' formation energies then moved by a mean 0.01 eV (1% of their mean size) and at most 0.14 eV, in 171 cases. The Bader charges' grid wasn't tested.", "Our DFT code, a second code with its own datasets, differed on the energies between states and tops by a mean 0.02 eV (1% of their mean size) and at most 0.14 eV, in 122 cases, and in r²SCAN+rVV10 by a mean 0.02 eV (1% of their mean size) and at most 0.15 eV, in 122 cases. It didn't repeat the formation energies.", "On lattice sites, a larger slab moved those differences in rev-vdW-DF2 by a mean 0.11 eV (13% of their mean size) and at most 0.53 eV, in 18 cases, and the formation energies by a mean 0.09 eV (5% of their mean size) and at most 0.59 eV, in 20 cases.", "Between the atoms, a larger slab moved those differences in rev-vdW-DF2 by a mean 0.08 eV (4% of their mean size) and at most 0.37 eV, in 9 cases, and the formation energies by a mean 0.05 eV (4% of their mean size) and at most 0.20 eV, in 9 cases.", "With three times the starts, on the same potential, 1 of 119 states and 1 of 15 tops were new or over 0.05 eV lower."], "sites": [{"site_under_the_outermost_atoms_Å": 0.1, "the_guest_lies": "in the site", "formation_energy_eV": {"rev-vdW-DF2": -0.12, "RPBE": -0.11, "BEEF-vdW": -0.09, "r²SCAN+rVV10": -0.15, "range": "0.06 eV, 51% of their mean size", "signs": "agree"}, "energy_over_that_at_4.6_Å_eV": {"rev-vdW-DF2": -0.3, "RPBE": -0.31, "BEEF-vdW": -0.32, "r²SCAN+rVV10": -0.39, "range": "0.09 eV, 27% of their mean size", "signs": "agree"}, "in_rev-vdW-DF2": {"move_off_the_site_Å": 0.18, "height_over_the_clean_face's_outermost_atoms_Å": 0.08, "nearest_neighbours_Å": {"Si": [2.65, 2.65, 2.66, 2.66, 2.66, 2.66, 2.68, 2.68]}, "bader_charge_e": 0.7, "largest_move_of_a_film_atom_Å": 0.05, "it_and_its_neighbours_Å": "Nb 0.00 0.00 0.08; Si 0.64 -1.11 -2.23; Si -0.64 1.11 -2.23; Si -1.37 -2.28 0.00; Si 2.66 0.04 0.00; Si -2.66 -0.04 0.00; Si 1.37 2.28 0.00; Si 1.34 -2.32 -0.05; Si -1.34 2.32 -0.05"}}, {"site_under_the_outermost_atoms_Å": 2.3, "the_guest_lies": "in the site", "formation_energy_eV": {"rev-vdW-DF2": 0.16, "RPBE": 0.19, "BEEF-vdW": 0.21, "r²SCAN+rVV10": 0.23, "range": "0.07 eV, 35% of their mean size", "signs": "agree"}, "energy_over_that_at_4.6_Å_eV": {"rev-vdW-DF2": -0.01, "RPBE": -0.01, "BEEF-vdW": -0.01, "r²SCAN+rVV10": -0.01, "range": "0.00 eV, of values near zero", "signs": "too near zero to tell"}, "in_rev-vdW-DF2": {"move_off_the_site_Å": 0.05, "height_over_the_clean_face's_outermost_atoms_Å": -2.26, "nearest_neighbours_Å": {"Si": [2.63, 2.63, 2.63, 2.63, 2.64, 2.64, 2.65, 2.65, 2.67, 2.67], "Mo": [3.17, 3.17]}, "bader_charge_e": 0.71, "largest_move_of_a_film_atom_Å": 0.08, "it_and_its_neighbours_Å": "Nb 0.00 0.00 -2.26; Si -2.63 -0.02 -2.24; Si -1.34 -2.27 -2.24; Si 2.63 0.02 -2.24; Si 1.34 2.27 -2.24; Si 0.65 -1.13 -4.55; Si -0.65 1.13 -4.55; Si 1.32 -2.29 -2.25; Si -1.32 2.29 -2.25; Si -0.64 1.11 0.08; Si 0.64 -1.11 0.08; Mo 1.98 1.14 -0.07; Mo -1.98 -1.14 -0.07"}}, {"site_under_the_outermost_atoms_Å": 4.6, "the_guest_lies": "in the site", "formation_energy_eV": {"rev-vdW-DF2": 0.18, "RPBE": 0.2, "BEEF-vdW": 0.22, "r²SCAN+rVV10": 0.24, "range": "0.06 eV, 29% of their mean size", "signs": "agree"}, "in_rev-vdW-DF2": {"move_off_the_site_Å": 0.02, "height_over_the_clean_face's_outermost_atoms_Å": -4.54, "nearest_neighbours_Å": {"Si": [2.63, 2.63, 2.63, 2.63, 2.63, 2.63, 2.64, 2.64, 2.66, 2.66]}, "bader_charge_e": 0.7, "largest_move_of_a_film_atom_Å": 0.05, "it_and_its_neighbours_Å": "Nb 0.00 0.00 -4.54; Si -0.65 1.13 -6.82; Si 0.65 -1.13 -6.82; Si -1.33 -2.28 -4.53; Si -2.63 -0.01 -4.53; Si 2.63 0.01 -4.53; Si 1.33 2.28 -4.53; Si 1.32 -2.29 -4.53; Si -1.32 2.29 -4.53; Si -0.65 1.12 -2.22; Si 0.64 -1.12 -2.21"}}], "run_times": ["rev-vdW-DF2 single points on a crystal at several volumes in VASP, 3 runs (1 to 3 atoms): 353 to 444 s each on 16 vCPUs (AMD EPYC).", "RPBE single points on a crystal at several volumes in VASP, 3 runs (1 to 3 atoms): 25 to 72 s each on 16 vCPUs (AMD EPYC, Intel Xeon).", "BEEF-vdW single points on a crystal at several volumes in VASP, 3 runs (1 to 3 atoms): 380 to 454 s each on 16 vCPUs (AMD EPYC).", "r²SCAN+rVV10 single points on a crystal at several volumes in VASP, 3 runs (1 to 3 atoms): 94 to 568 s each on 16 vCPUs (AMD EPYC).", "a search with the learned potential PET-MAD, 4 runs (54 atoms): 46 to 61 s each on 16 vCPUs (AMD EPYC).", "rev-vdW-DF2 relaxation of a slab in VASP, with the learned potential PET-MAD choosing the steps, 5 runs (54 atoms): 284 to 603 s each on 16 vCPUs (AMD EPYC, Intel Xeon).", "rev-vdW-DF2 single point on a slab in VASP, with Bader's charges by critic2, 4 runs (54 atoms): 416 to 644 s each on 16 vCPUs (AMD EPYC, Intel Xeon).", "RPBE, BEEF-vdW and r²SCAN+rVV10 single points on a slab in VASP, 4 runs (54 atoms): 2,159 to 3,439 s each on 16 vCPUs (AMD EPYC, Intel Xeon).", "rev-vdW-DF2 test for spin in VASP, 4 runs (54 atoms): 1,098 to 5,185 s each on 16 vCPUs (AMD EPYC)."]}